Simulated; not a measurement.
{"formula": "Sn4TeSe3", "space_group": "Pm", "property": "electric field gradients and quadrupole couplings", "method": {"name": "r²SCAN+rVV10", "program": "dft", "known_error": "In our tests on 74 crystals, 83 quadrupole couplings of various elements lay typically 10% from the measured ones, and within 25% four times in five, though small ones can be far off."}, "notes": ["The gradients are for atoms at rest. Vzz is the tensor's principal value of largest size. A site's number counts its element's sites in the structure's order.", "Spin–orbit coupling is left out, which can move the gradients at and beside Sn and Te. In our tests it moved some heavy elements' by next to nothing, and Bi's in Bi₂Se₃ by over half."], "caution": "The crystal's structure or ground state is in some doubt; see the notes after the results.", "values": {"sites": {"Sn1": {"Vzz_1e21_V_per_m2": -2.58, "asymmetry": 0.48}, "Sn2": {"Vzz_1e21_V_per_m2": -3.24, "asymmetry": 0.34}, "Sn3": {"Vzz_1e21_V_per_m2": 1.67, "asymmetry": 0.32}, "Sn4": {"Vzz_1e21_V_per_m2": 1.58, "asymmetry": 0.23}, "Te": {"Vzz_1e21_V_per_m2": -3.75, "asymmetry": 0.74}, "Se1": {"Vzz_1e21_V_per_m2": -1.47, "asymmetry": 0.64, "Vzz_axis": "at 82° to its shortest bond (to Sn)"}, "Se2": {"Vzz_1e21_V_per_m2": -2.22, "asymmetry": 0.07, "Vzz_axis": "at 57° to its shortest bond (to Sn)"}, "Se3": {"Vzz_1e21_V_per_m2": -3.8, "asymmetry": 0.5, "Vzz_axis": "at 55° to its shortest bond (to Sn)"}}}, "structure": {"cell": {"a": 7.427, "b": 4.283, "c": 7.551, "beta": 109.25}, "sites": [["Sn", "1a", 0, 0, 0], ["Sn", "1a", 0.4896, 0, 0.5107], ["Sn", "1b", 0.0229, 0.5, 0.5196], ["Sn", "1b", 0.5017, 0.5, 0.9975], ["Te", "1a", 0.7572, 0, 0.2783], ["Se", "1a", 0.2581, 0, 0.7799], ["Se", "1b", 0.2596, 0.5, 0.2904], ["Se", "1b", 0.7598, 0.5, 0.7889]], "relaxed_in": "r²SCAN+rVV10", "starting_structure": "a calculated one from the Alexandria database"}, "ground_state": {"method": "r²SCAN+rVV10", "program": "dft", "energy_above_hull_meV_per_atom": 41, "magnetic_order": "none"}, "notes_on_the_results": {"notes": ["By Löwdin's projections, Se1's p orbital along the axis of Vzz holds 1.50 electrons, and the two across it 1.49 each on average; Se2's p orbital along the axis of Vzz holds 1.51 electrons, and the two across it 1.49 each on average; Se3's p orbital along the axis of Vzz holds 1.53 electrons, and the two across it 1.48 each on average. These counts move charge from anions to cations, so they compare only between sites with like neighbours, and to about 0.03 electron. In our tests an imbalance of under 0.2 electron followed the gradient poorly.", "The remaining notes are on the crystal's structure and ground state.", "Another structure of this formula, one from the Materials Project in space group Pm too but with its atoms arranged differently, lies 27 meV per atom below the crystal.", "The ground state's bands, in r²SCAN+rVV10, touch or overlap only slightly, and that functional can close a real gap."]}, "run_times": {"this_property": ["r²SCAN+rVV10 single point with electric field gradients (8 atoms, 168 k-points): 43 s on 4 vCPUs (AMD EPYC).", "r²SCAN+rVV10 single point (8 atoms, 168 k-points): 58 s on 4 vCPUs (AMD EPYC).", "Together these used 6.7 vCPU-minutes."]}}